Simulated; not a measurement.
{"formula": "Sr3Cu2Cd2As4", "space_group": "P-3m1", "property": "vacancy", "of": {"defect": "Cu vacancy", "charge": 0}, "method": {"name": "r²SCAN supercell, relaxed in a fixed cell", "program": "dft", "known_error": "In 25 pure metals the vacancy's energy was 0.3 eV from the measured one on average and up to 1.1 eV off, and five vacancies other than O's in compounds with a gap were 0.2 to 1.1 eV too low; no alloy or metallic compound was checked, and of magnetic compounds only two oxides, whose O vacancies were 0.3 and 0.9 eV too high."}, "notes": ["It is in a supercell of 77 atoms that repeats every 11.5 Å.", "This functional tends to spread holes that may really be localised, with a distortion and a deep level, and no starting structure was made to localise a single one.", "Only the neutral defect was calculated, though in a crystal with a gap a charged one may cost less."], "caution": "Some of these results are doubtful; see the notes after them.", "structure": {"cell": {"a": 4.347, "c": 16.021}, "sites": [["Sr", "1a", 0, 0, 0], ["Sr", "2c", 0, 0, 0.2631], ["Cu", "2d", "1/3", "2/3", 0.1326], ["Cd", "2d", "1/3", "2/3", 0.5609], ["As", "2d", "1/3", "2/3", 0.3819], ["As", "2d", "1/3", "2/3", 0.8684]], "relaxed_in": "r²SCAN", "starting_structure": "a calculated one, made by putting other elements into a structure from the Materials Project or the Crystallography Open Database and relaxing it with the learned potential PET-OMat"}, "values": {"formation_energy_with_its_atom_put_in_its_element_eV": -0.08, "the_same_with_no_atom_moved_eV": 0.14, "element_as": "fcc Cu (space group Fm-3m)", "change_of_net_moment_muB": null}, "ground_state": {"method": "r²SCAN", "program": "dft", "energy_above_hull_meV_per_atom": 13, "magnetic_order": "none"}, "notes_on_the_results": {"notes": ["Since its energy is below zero, the perfect crystal would give up some Cu to the element.", "Relaxing moves the nearest atoms: 3 As by 0.13 Å outwards.", "It has no moment in this cell, where both spins share an odd number of electrons equally, though a lone vacancy would have at least one unpaired. The crystal's gap in r²SCAN is 0.50 eV, and the vacancy leaves 1.0 holes in the valence band or near it. Electrons or holes crowd the band of so small a cell, and an estimate of that, 0.21 eV, has been taken off the energy. Even so, the vacancy's energy can lie 0.5 eV from a lone one's.", "A learned potential (PET-OMat) gave DFT its first guess, and found no other low minimum by pushing the atoms around this vacancy.", "The remaining notes are on the crystal's structure and ground state.", "At its size, the gap in r²SCAN is typically 20 to 40% too narrow, by our tests, and can be under half the real one."]}, "run_times": {"this_property": ["The learned potential PET-OMat, relaxations of a supercell with a vacancy (76 atoms, 1 defect position): 36 s on 16 vCPUs (AMD EPYC).", "r²SCAN relaxation in a fixed cell, 2 runs (9 k-points, 4 steps): 51 s (77 atoms) and 1.9 min (76 atoms) on 16 vCPUs (Intel Xeon).", "r²SCAN single point, 4 runs (76 atoms): from 75 s (24 k-points) to 2.8 min (9 k-points, spin-polarised) on 16 vCPUs (Intel Xeon), summing to 6.8 min.", "r²SCAN single point, 2 runs (11 atoms): 10 s (63 k-points) and 21 s (168 k-points) on 4 vCPUs (Intel Xeon).", "Together these used 2.7 vCPU-hours.", "Its runs, timed or not, include those on the perfect crystal, but not any shared ones behind its element's energy."]}}